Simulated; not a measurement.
{"formula": "Ba6PtAu2In", "space_group": "R3", "property": "relaxed structure and formation energy", "method": {"name": "r²SCAN", "program": "our DFT code", "known_error": "On alloys and other crystals with few anions or none in our tests, it missed measured formation enthalpies by 0.05 eV per atom and volumes by 1.5% on average. Its competing phases and elements may have used any of our builds. Put on one zero, their energies agreed within 0.13 meV per atom in nine of ten, but about one magnetic run in fifty ended in another state."}, "notes": ["The values with spin–orbit coupling rest on a further run, with no atom moved. All the others leave it out. In our tests on six compounds, our DFT code and VASP differed by 0.01 eV per atom on average in the coupling's effect on the formation energy.", "The hull is built from a list of measured and predicted phases of these elements, in the same method. Most of those were relaxed by a learned potential and then loosely by DFT, which in a few left the potential's cell as it was.", "In our tests the cohesive energies of 22 transition metals missed by 0.4 eV per atom on average, and a compound carries its elements' errors in proportion.", "The states at the Fermi level are averaged over about 0.1 eV.", "A label such as Ba1 counts that element's sites, in the structure's order.", "The formation energy is relative to bcc Ba, fcc Pt, fcc Au and tetragonal In.", "Our list of phases has no other structure of this formula, so none was compared."], "values": {"formation_energy_eV_per_atom": -0.589, "energy_above_hull_meV_per_atom": 74, "cohesive_energy_eV_per_atom": 3.3, "band_gap_eV": 0.0, "states_at_fermi_level_per_eV_per_atom": 0.73, "unenhanced_sommerfeld_coefficient_mJ_per_K2_per_mol_of_atoms": 1.72, "density_g_per_cm3": 5.63, "volume_Å3_per_atom": 45.08, "magnetic_order": "none", "formation_energy_with_spin_orbit_eV_per_atom": -0.571, "band_gap_with_spin_orbit_eV": 0.0, "states_at_fermi_level_with_spin_orbit_per_eV_per_atom": 0.74, "dimensions_of_bonding": 3, "is_polar": true, "nearest_neighbours_Å": {"Ba–Pt": 3.16, "Ba–Au": 3.3, "Ba–In": 3.53}, "neighbours": {"Ba1": "1 Pt at 3.17 Å, 2 Au at 3.30 and 3.31 Å and 1 In at 3.61 Å", "Ba2": "1 Pt at 3.16 Å, 2 Au at 3.31 and 3.33 Å and 1 In at 3.53 Å", "Pt": "6 Ba (3 at 3.16 and 3 at 3.17 Å) [octahedron, angles 87 to 93°]", "Au1": "6 Ba (3 at 3.30 and 3 at 3.31 Å) [octahedron, angles 82 to 95°]", "Au2": "6 Ba (3 at 3.31 and 3 at 3.33 Å) [octahedron, angles 81 to 96°]", "In": "6 Ba (3 at 3.53 and 3 at 3.61 Å)"}, "lowest_mixture_of_other_formulas": [{"formula": "BaAu", "space_group": "Pnma", "share_of_atoms": 0.4, "formation_energy_eV_per_atom": -0.789, "structure_is_from": "the Materials Project"}, {"formula": "Ba2Pt", "space_group": "R-3m", "share_of_atoms": 0.3, "formation_energy_eV_per_atom": -0.723, "structure_is_from": "Alexandria"}, {"formula": "Ba28In11", "space_group": "Imm2", "share_of_atoms": 0.229, "formation_energy_eV_per_atom": -0.395, "structure_is_by_analogy": true}, {"formula": "BaIn", "space_group": "Cmcm", "share_of_atoms": 0.071, "formation_energy_eV_per_atom": -0.579, "structure_is_from": "the Materials Project"}], "energy_above_that_mixture_meV_per_atom": 74}, "structure": {"cell": {"a": 8.285, "c": 22.75}, "sites": [["Ba", "9b", 0.0016, 0.322, 0], ["Ba", "9b", 0.0154, 0.6321, 0.5062], ["Pt", "3a", 0, 0, 0.9246], ["Au", "3a", 0, 0, 0.257], ["Au", "3a", 0, 0, 0.7428], ["In", "3a", 0, 0, 0.4332]], "relaxed_in": "r²SCAN", "before_relaxation": {"source": "a calculated one from the Alexandria database", "space_group": "R3", "cell": {"a": 8.368, "c": 22.766}, "sites": [["Ba", "9b", 0.0006, 0.3208, 0], ["Ba", "9b", 0.0145, 0.6339, 0.5061], ["Pt", "3a", 0, 0, 0.9242], ["Au", "3a", 0, 0, 0.2575], ["Au", "3a", 0, 0, 0.743], ["In", "3a", 0, 0, 0.4322]]}}, "notes_on_the_results": {"notes": ["DFT reaches this structure both by itself and after a learned potential has taken the relaxation's first steps. No distortion of lower symmetry was looked for, except any that an order of spins or orbitals brings, so the crystal may be unstable against one.", "No lower state came from starting with parallel spins. The first, coarse run had moments, which died in the relaxation."]}, "run_times": {"relaxation_and_ground_state": ["The learned potential PET-MAD, first guess at the structure, which DFT may not use (10 atoms): 12 s on 4 vCPUs (Intel Xeon).", "Our DFT code, r²SCAN single point, 3 runs (10 atoms): from 21 s (98 k-points, light settings) to 79 s (25 k-points, spin-polarised) on 4 vCPUs (AMD EPYC), summing to 2.5 min.", "Our DFT code, r²SCAN single point, 2 runs (10 atoms, 98 k-points, spin-polarised, light settings): 11 to 20 s each on 16 vCPUs (AMD EPYC).", "Our DFT code, r²SCAN relaxation, 3 runs (10 atoms): from 11 s (50 k-points, 4 steps) to 2.4 min (98 k-points, spin-polarised, 9 steps) on 16 vCPUs (AMD EPYC), summing to 2.8 min.", "Our DFT code, r²SCAN single point with band energies (10 atoms, 100 k-points, bands at 90 k-points): 24 s on 16 vCPUs (AMD EPYC).", "Our DFT code, r²SCAN single point with density of states (10 atoms, 50 k-points, 400-point k-mesh for the density of states): 14 s on 16 vCPUs (AMD EPYC).", "Our DFT code, r²SCAN+SOC single point with density of states (10 atoms, 50 k-points, 400-point k-mesh for the density of states): 63 s on 16 vCPUs (AMD EPYC).", "Together these used 91 vCPU-minutes."]}}